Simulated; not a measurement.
{"formula": "Nb4Mo3Rh", "space_group": "Pmmm", "property": "plasma frequency and Fermi velocity", "method": {"name": "r²SCAN", "program": "The DFT code and BoltzTraP2 26.3.1", "known_error": "In our tests on 28 metals, its plasma frequencies missed the measured ones by 13% in the median and were mostly too high, most of all in the magnets Fe and FeSn, at 1.7 and 2.6 times the measured."}, "notes": ["BoltzTraP2 interpolated the bands from 4725 irreducible k-points. The sums over the Fermi surface are at 300 K, without spin–orbit coupling. The plasma frequency is Drude's, unscreened. All electrons are taken to have one mean free path λ, which isn't calculated. Correlations that make electrons heavier are left out."], "structure": {"cell": {"a": 3.22, "b": 4.545, "c": 9.021}, "sites": [["Nb", "1a", 0, 0, 0], ["Nb", "1c", 0, 0, 0.5], ["Nb", "2r", 0, 0.5, 0.248], ["Mo", "1f", 0.5, 0.5, 0], ["Mo", "2s", 0.5, 0, 0.2559], ["Rh", "1h", 0.5, 0.5, 0.5]], "relaxed_in": "r²SCAN", "starting_structure": "a calculated one from the Alexandria database"}, "values": {"plasma_frequency_eV": 4.95, "rms_fermi_velocity_1e5_m_per_s": 4.85, "resistivity_times_mean_free_path_1e-16_ohm_m2": 11.0, "lowest_plasma_frequency_eV": 4.34, "highest_plasma_frequency_eV": 5.26, "resistivity_times_mean_free_path_along_best_axis_1e-16_ohm_m2": 9.94, "resistivity_times_mean_free_path_along_worst_axis_1e-16_ohm_m2": 13.6}, "ground_state": {"method": "r²SCAN", "program": "dft", "energy_above_hull_meV_per_atom": 11, "magnetic_order": "none"}, "notes_on_the_results": {"notes": ["The plasma frequency is 5.26 eV along a, 5.19 along b and 4.34 along c, with a root mean square of 4.95. On their own k-mesh, these sums have 0.66 states per eV and atom at the Fermi level.", "The resistivity times λ is 9.94 × 10⁻¹⁶ Ω m² along a, 10.1 along b and 13.6 along c, with a harmonic mean of 11.0."]}, "run_times": {"this_property": ["r²SCAN single point with band energies (8 atoms, 324 k-points, bands at 112 k-points): 22 s on 4 vCPUs (AMD EPYC).", "r²SCAN single point with band energies, 12 runs (8 atoms, 324 k-points): from 8 s (bands at 264 k-points) to 18 s (bands at 1,182 k-points) on 16 vCPUs (AMD EPYC), summing to 2.6 min.", "BoltzTraP2, band interpolation and Boltzmann transport, 4 runs (8 atoms, 9 bands): from 6 s (112 irreducible k-points) to 20 s (1,740 irreducible k-points) on 4 vCPUs (AMD EPYC), summing to 39 s.", "BoltzTraP2, band interpolation and Boltzmann transport (8 atoms, 9 bands, 4,725 irreducible k-points): 78 s on 32 vCPUs (AMD EPYC).", "Together these used 88 vCPU-minutes."]}}